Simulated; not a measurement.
{"step": "CCHCHCHCHC* → CCHCHCCHC* + H*", "face": "tetragonal MoSi₂(110)", "about": "Part of a network of reactions for the thermal atomic layer deposition of MoSi2 on itself. The slab was cut from the crystal at rev-vdW-DF2's lattice (a = 3.215, c = 7.867 Å), and is 6.8 Å thick, with its lowest 50% of atoms held and Mo and Si outermost. In rev-vdW-DF2 its surface energy is 8% above that of the lowest face that was tried, (112), at chemical potentials midway between those of the film's equilibria with its two neighbouring solids. In rev-vdW-DF2's tests of this slab with Cl, CO and an adatom, a finer k-mesh than the energies' moved an energy of adsorption by up to 0.005 eV (0.2%), a wider cell (where the site was the same) by 0.007 eV (0.3%), and more held layers by 0.04 eV (2.1%), where the percentages are of those energies' mean size. The film is taken to be this form of the crystal, though it may grow in another, or be amorphous.", "method": "Plane-wave PAW DFT in our DFT code. rev-vdW-DF2 made the structures and vibrations, from starts that learned potentials proposed, and r²SCAN+rVV10, optB88-vdW and RPBE are single points on those structures. optB88-vdW is close kin to rev-vdW-DF2, so their agreement shows little, and RPBE has no dispersion, so it binds large fragments too weakly. A star marks what is adsorbed. Each fragment is alone in its cell on a clean face, where a film that grows is crowded and rough. Energies are electronic, with no zero-point energy unless they say so. The slab is Mo28Si56, with its lowest 42 atoms held, in a cell of 1.25 nm² by 25 Å, with a dipole correction. Its k-mesh is 2×2 shifted for structures and 3×3 for energies, which are extrapolated from a Gaussian smearing of 0.2 eV. Each energy had a search for lower electronic states. rev-vdW-DF2's also tested for a magnet, and the other methods have spin only where it found one. Wavenumbers are with the slab held still, so by the reduced mass the stretch of a bond to one of its atoms is too low, by up to about half where that atom is much the lighter. Reactants and products are each at their lowest found, and apart, from runs that aren't among those timed here. Atoms count as bonded within 1.22 times the sum of their covalent radii plus 0.1 Å, and hollows of different stacking aren't told apart.", "search": "The learned potential PET-MAD began 18 scans and 40 guesses with the bonds half made, and refined the lowest, which it also tried at 24 other places. Another learned potential climbed from 32 copies of the lowest tops. DFT tried 2 of the lowest paths, and a lower one may exist. Moves between sites and conformers are taken to be faster than the step. One calculator jumped between all these structures, which is the likely cause of any warning on its trajectory's energy.", "known_errors": ["Against 15 barriers of small molecules on Ru, Rh, Ir and NiAl, derived from measurements (three are those of functionals that match molecular beams, one of them RPBE), the mean absolute error was 0.41 eV (46% of the mean size) in rev-vdW-DF2, 0.50 (55%) in r²SCAN+rVV10, 0.35 (39%) in optB88-vdW and 0.16 (18%) in RPBE. On average rev-vdW-DF2 put the 7 from the gas 0.56 eV (77%) too low, the 5 splittings on the surface 0.29 eV (31%) too low and the 3 recombinations 0.28 eV (22%) too high. In rev-vdW-DF2, 29 differences between them of over 0.2 eV (0.87 on average) were 58% off, and 86% had the right sign. So rev-vdW-DF2 missed our pass mark (0.2 eV and 25%, with differences under 50% off and 85% right in sign). RPBE met it. Trends between faces are barely tested. No measured case had a halogen, a precursor or a large ligand, or was on Mo or a silicide.", "A random 162 steps were searched again on PET-MAD alone, about three times as hard and from another seed. In rev-vdW-DF2 its top was over 0.1 eV lower (about 14% of a typical barrier) in 24, and that much higher in 11. Only 10 of the lower ones were converged saddles that lead to the products, and those were at most 0.5 eV lower.", "As a test of the program alone, VASP made r²SCAN+rVV10 single points on the same structures for 1099 steps of smaller fragments without spin. Its barriers differed from our DFT code's by a mean 0.004 eV (0.6% of their mean size), and by at most 0.03."], "outcome": "The top is a saddle that was converged on DFT's forces, with a negative curvature along its mode. DFT relaxations from its two sides gave the structures before and after it. Those could stop at 0.05 eV/Å, so either may be a shelf and no true minimum.", "top_above_the_reactants_eV": {"rev-vdW-DF2": 0.97, "r²SCAN+rVV10": 1.02, "optB88-vdW": 0.99, "RPBE": 0.96, "range": "0.06 eV, 6% of their mean size (0.05 eV without RPBE)"}, "reaction_energy_eV": {"rev-vdW-DF2": 0.17, "r²SCAN+rVV10": 0.3, "optB88-vdW": 0.16, "RPBE": 0.19, "range": "0.14 eV, 68% of their mean size (0.14 eV without RPBE)", "signs": "agree"}, "rates": {"about": "By transition-state theory, at kT/h over the highest in free energy of the top and the two sides, with no tunnelling, diffusion or count of equivalent paths. Where two fragments meet, a constant is per site, and is to be multiplied by both coverages. The adsorbate's atoms vibrate harmonically on a rigid slab, with imaginary modes and those under 50 cm⁻¹ raised to that, which understates the entropy of what is loosely bound.", "°C": [200, 300, 400], "forward": {"rev-vdW-DF2_zero_point_change_to_the_top_eV": -0.16, "rev-vdW-DF2_prefactor_over_the_top_at_300_°C_per_s": "1.0e+13", "log10_rate_constant_per_s": {"rev-vdW-DF2": [4.4, 5.9, 7.0], "r²SCAN+rVV10": [3.8, 5.5, 6.7], "optB88-vdW": [4.1, 5.7, 6.9], "RPBE": [4.4, 6.0, 7.1], "range": [0.6, 0.5, 0.4], "range_without_RPBE": [0.6, 0.4, 0.3]}}, "backward": {"rev-vdW-DF2_zero_point_change_to_the_top_eV": 0.02, "rev-vdW-DF2_prefactor_over_the_top_at_300_°C_per_s": "4.3e+12", "log10_rate_constant_per_s": {"rev-vdW-DF2": [4.0, 5.5, 6.5], "r²SCAN+rVV10": [4.8, 6.2, 7.1], "optB88-vdW": [3.6, 5.2, 6.3], "RPBE": [4.2, 5.7, 6.7], "range": [1.2, 1.0, 0.8], "range_without_RPBE": [1.2, 1.0, 0.8]}}}, "in_rev-vdW-DF2": {"apart": {"CCHCHCHCHC*": "C to 2 Mo and 2 Si (×2); C to 1 Mo (×2)", "CCHCHCCHC*": "C to 1 Mo and 2 Si (×2); C to 1 Mo; C to 1 Mo and 1 Si", "H*": "H to 1 Mo"}, "along_the_path": {"before": {"eV_against_the_top_on_the_structures_mesh": -0.91, "parting_C4–H5_Å": 1.1, "bonded": "C to 2 Mo and 2 Si (×2); C to 1 Mo (×2)"}, "top": {"eV_against_the_top_on_the_structures_mesh": 0.0, "parting_C4–H5_Å": 1.58, "bonded": "C to 2 Mo and 2 Si (×2); C to 1 Mo; H to 1 Mo"}, "after": {"eV_against_the_top_on_the_structures_mesh": -0.1, "parting_C4–H5_Å": 2.09, "bonded": "C to 2 Mo and 2 Si (×2); C to 1 Mo; H to 1 Mo and 1 Si"}}, "at_the_top": {"bonds_to_the_slab_Å": {"C1–Si(s)": [1.85, 1.85], "C1–Mo(s)": [2.46, 2.51], "C4–Mo(s)": [2.2], "H5–Mo(s)": [1.79], "C10–Si(s)": [1.85, 1.85], "C10–Mo(s)": [2.46, 2.5]}, "own_bonds_Å": {"C1–C2": 1.49, "C2–C4": 1.36, "C4–C6": 1.44, "C6–C8": 1.36, "C8–C10": 1.48}, "bader_charge_e": -3.75, "bader_charges_e": {"C1": -1.68, "C2": -0.01, "C4": -0.27, "C6": -0.01, "C8": -0.02, "C10": -1.69}, "work_function_eV": {"clean": 4.45, "with_it": 4.32}, "d_band_centre_of_the_bonded_atoms_when_clean_eV": -0.11, "largest_move_of_a_slab_atom_Å": 0.28, "wavenumbers_cm-1": "717i 125 186 236 346 352 364 399 469 515 567 649 695 730 750 787 882 908 1015 1048 1075 1150 1189 1320 1501 1528 1580 3023 3034 3054", "structure_Å": "C1 0.00 0.00 0.96; C2 0.55 0.35 2.30; H3 -0.04 0.35 3.22; C4 1.86 0.72 2.15; H5 2.47 -0.45 1.27; C6 2.93 1.14 3.02; H7 2.79 1.17 4.11; C8 4.11 1.48 2.45; H9 4.97 1.76 3.08; C10 4.29 1.50 0.98; Si(s) -0.47 1.48 -0.04; Si(s) 0.43 -1.51 -0.01; Mo(s) -2.10 -0.74 -0.07; Mo(s) 2.18 0.74 -0.03; Si(s) 3.83 2.99 -0.01; Si(s) 4.81 0.04 -0.04; Mo(s) 6.42 2.26 -0.08"}}, "run_times": ["a search for a fragment's poses with the learned potential PET-MAD (94 atoms): 506 s on 16 vCPUs (Intel Xeon).", "a search for a step's saddles with the learned potential PET-MAD (94 atoms): 922 s on 16 vCPUs (AMD EPYC).", "rev-vdW-DF2 search for a saddle and its ends in our DFT code, with the learned potential PET-MAD choosing the steps (94 atoms): 607 s on 16 vCPUs (Intel Xeon).", "rev-vdW-DF2 relaxation of a slab in our DFT code (84 atoms): 23 s on 16 vCPUs (AMD EPYC).", "rev-vdW-DF2 single point on a slab in our DFT code, with a search for lower electronic states, 3 runs (84 to 94 atoms): 23 to 365 s each on 16 vCPUs (AMD EPYC).", "r²SCAN+rVV10 single point on a slab in our DFT code, with a search for lower electronic states, 2 runs (84 to 94 atoms): 89 to 212 s each on 16 vCPUs (AMD EPYC).", "optB88-vdW single point on a slab in our DFT code, with a search for lower electronic states, 2 runs (84 to 94 atoms): 34 to 68 s each on 16 vCPUs (AMD EPYC).", "RPBE single point on a slab in our DFT code, with a search for lower electronic states, 2 runs (84 to 94 atoms): 37 to 50 s each on 16 vCPUs (AMD EPYC).", "searches for saddles and their ends with a learned potential, and not DFT (94 atoms): 30 s on one shared H100.", "rev-vdW-DF2 force constants of an adsorbate by finite differences in our DFT code, 2 runs (94 atoms): 413 to 506 s each on 16 vCPUs (AMD EPYC)."]}